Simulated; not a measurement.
{"formula": "LaSbS3", "space_group": "P2_1/c", "property": "one free layer's structure and bands, and the energy to peel it off the crystal", "method": {"name": "r²SCAN+rVV10, with HSE06 for the gap that is marked so", "program": "dft", "known_error": "In our tests its exfoliation energies lay within the wide scatter of measurements for three crystals and 35% under the one measurement for a fourth, the gaps of 11 monolayers were on average a fifth narrower than tunnelling spectra give on a substrate (which itself narrows them), and the ionisation energies of three dichalcogenides were within 0.15 eV of the usual values on a substrate, so that with the narrow gaps their affinities came out 0.4 to 0.6 eV too large, while wide-gap BN's ionisation energy was 1.5 eV too small. Those tests were all without HSE06."}, "notes": ["The layer's other figures leave out spin–orbit coupling.", "The shortest contact between the crystal's layers is S–S.", "The layer was relaxed with about 14 Å of vacuum between its images, keeping its symmetry, and wasn't tested for distortions or unstable vibrations. Its cell is converged to about 0.3% by its stress, with any steps made between relaxations in fixed cells.", "The space group and the ground state are the bulk crystal's, as are the sizes of the errors in the later notes, though their warnings about the method hold for the layer too.", "The remaining notes are on the crystal's structure and ground state.", "The gap in r²SCAN+rVV10 is typically 20 to 30% too narrow, by our tests."], "caution": "Some of these results are doubtful; see the notes after them.", "values": {"exfoliation_energy_meV_per_Å2": 22.4, "exfoliation_energy_meV_per_atom": 85, "layer_band_gap_eV": 2.61, "layer_gap_is_direct": true, "layer_valence_top_at": "Γ", "layer_conduction_bottom_at": "Γ", "layer_band_gap_hse06_eV": 3.12, "layer_band_gap_with_spin_orbit_eV": 2.56, "layer_ionisation_energy_eV": 5.41, "layer_electron_affinity_eV": 2.8, "layer_magnetic_order": "none", "layer_thickness_between_outermost_nuclei_Å": 5.57, "layer_strain_when_freed_percent": {"least": -1.6, "greatest": -1.2}, "layer_spacing_in_the_crystal_Å": 6.79, "shortest_contact_between_layers_Å": 3.37}, "structure": {"free_layer": {"layer_group_in_its_standard_setting": "p2_1/b11", "cell": {"a": 7.411, "b": 9.932, "gamma": 90.0}, "columns": ["element", "x", "y", "height_Å"], "atoms": [["La", 0.2443, 0.1534, -0.295], ["La", 0.2557, 0.6534, -0.295], ["La", 0.7443, 0.3466, 0.295], ["La", 0.7557, 0.8466, 0.295], ["Sb", 0.6547, 0.5742, -2.784], ["Sb", 0.8453, 0.0742, -2.784], ["Sb", 0.1547, 0.9258, 2.784], ["Sb", 0.3453, 0.4258, 2.784], ["S", 0.5137, 0.7812, -2.092], ["S", 0.9863, 0.2812, -2.092], ["S", 0.0516, 0.9226, -1.591], ["S", 0.4484, 0.4226, -1.591], ["S", 0.6198, 0.093, -1.016], ["S", 0.8802, 0.593, -1.016], ["S", 0.1198, 0.407, 1.016], ["S", 0.3802, 0.907, 1.016], ["S", 0.5516, 0.5774, 1.591], ["S", 0.9484, 0.0774, 1.591], ["S", 0.0137, 0.7188, 2.092], ["S", 0.4863, 0.2188, 2.092]], "relaxed_in": "r²SCAN+rVV10"}, "bulk_crystal": {"cell": {"a": 7.323, "b": 7.529, "c": 10.049, "beta": 111.98}, "sites": [["La", "4e", 0.0399, 0.2451, 0.1615], ["Sb", "4e", 0.4113, 0.6477, 0.6923], ["S", "4e", 0.1548, 0.6217, 0.1378], ["S", "4e", 0.2388, 0.052, 0.9913], ["S", "4e", 0.285, 0.5125, 0.858]], "relaxed_in": "r²SCAN+rVV10", "starting_structure": "a calculated one from the Alexandria database"}}, "ground_state": {"method": "r²SCAN+rVV10", "program": "dft", "energy_above_hull_meV_per_atom": 36, "magnetic_order": "none"}, "notes_on_the_results": {"notes": ["Where the edges lie is less sure than the gap, since other valleys may come close.", "In HSE06, by the DFT code, at the same positions and without spin–orbit coupling, the layer's gap is 3.12 eV, direct or nearly so. The crystal's gap in HSE06 is 2.26 eV.", "In the DFT code's r²SCAN+rVV10, the layer's gap is 2.56 eV with spin–orbit coupling and 2.61 eV without.", "The remaining notes are on the crystal's structure and ground state.", "The crystal's relaxation moved far from the starting structure."]}, "run_times": {"this_property": ["r²SCAN+rVV10 single point, 11 runs (20 atoms, 36 k-points): 8 to 15 s each on 16 vCPUs (AMD EPYC), summing to 2.0 min.", "r²SCAN+rVV10 single point, 3 runs (20 atoms, cell with vacuum): from 26 s to 40 s (both of those: 9 k-points) on 4 vCPUs (AMD EPYC), summing to 92 s.", "r²SCAN+rVV10 relaxation in a fixed cell, 4 runs (20 atoms, 9 k-points, cell with vacuum): from 16 s (6 steps) to 20 s (5 steps) on 16 vCPUs (AMD EPYC), summing to 73 s.", "r²SCAN+rVV10 single point with band energies, 4 runs (20 atoms, cell with vacuum): from 18 s (9 k-points, bands at 16 k-points) to 56 s (8 k-points, bands at 54 k-points) on 16 vCPUs (AMD EPYC), summing to 2.3 min.", "HSE06 single point with band energies, 2 runs (20 atoms): 33 s (4 k-points, bands at 1 k-point, cell with vacuum) and 34 s (24 k-points, bands at 3 k-points) on 32 vCPUs (AMD EPYC).", "r²SCAN+rVV10+SOC single point with band energies (20 atoms, 6 k-points, bands at 12 k-points, cell with vacuum): 79 s on 16 vCPUs (AMD EPYC).", "Together these used 2.5 vCPU-hours."]}}